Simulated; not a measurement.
{"what": "Modifying a surface, as before an etch: added F, on bare Si(100), with buckled dimers (p(2×2))", "coverage": "20 F atoms in the cell, which is 16.9 per nm², or 5/2 for each (1×1) cell of the unreconstructed face", "series": "The coverage changes, through 2, 4, 6, 8, 10, 12, 16 and 20 in the cell.", "method": "Plane-wave PAW DFT in our DFT code, with a smooth cutoff centred on 570 eV, a Γ-centred 3×3 mesh, a dipole correction, and Gaussian smearing of 0.02 eV, extrapolated to zero. Slabs and gases were relaxed in r²SCAN+rVV10. RPBE, rev-vdW-DF2 and HSE06 are single points on the r²SCAN+rVV10 structures and lattice, and of those only rev-vdW-DF2 has dispersion. The cell keeps the untreated lattice, so a modified layer can be strained. Energies have no zero-point, thermal or spin–orbit terms, and none is a barrier. Each slab's energy had a search for lower electronic states, spin-polarised ones included (a lighter one in HSE06). Each gas is the lowest of a few shapes, in each functional's own lowest spin, which needn't be the measured ground state.", "starting_surface": "H₁₆Si₅₆, over 118.2 Å². The slab was cut from the bulk crystal, with 7 atomic layers and an H-capped back. The lowest 2 layers and their H are held. The p(2×2) buckling stands in for the real face's closely related c(4×2).", "search": "Basin hopping with short anneals, on the learned potentials PET-MAD-XS and PET-MAD-S (1.6), which have no spin, tried 14,269 structures, with the added atoms on the surface, in its bonds and beneath it. From the lowest, 400 more were tried on another learned potential. The lowest structures on like materials and at a neighbouring coverage (after a further search) were also tried here, first on a learned potential. The surface's own atoms could move, but none was added or lost. A structure didn't count if a molecule had come off, if two like added atoms had bonded, if one lay among the held atoms, or if it stood over 6 Å above the starting top. DFT calculated 20 of them and relaxed 8, with PET-MAD-S choosing the optimiser's steps. The lowest in this cell needn't be the real surface's form, nor one that it can reach.", "known_errors": "This kind's check against measurements passed for structures, and missed for energies and levels. In r²SCAN+rVV10, 25 bond lengths of adatoms on metals, Si and Ge were off by a mean 1.3% (0.03 Å), and the commonest site was right in all 30 layers, though for I on Ni(100) the lowest structure was a rebuilt one, and not the measured overlayer. It overbound H, O, Cl and I on metals by a mean 12% of the bond to the free atom (0.41 eV in 14 cases, against a mark of 8%), and by 28% in the four with a halogen. On those 14, rev-vdW-DF2 erred by 12% and RPBE by 5%. They take the lowest calculated coverage, which can be below the measured one. In r²SCAN+rVV10, eight changes of a work function, ionisation energy or electron affinity were off by a mean 38% (0.51 eV, against a mark of 25%), and 11 of 12 measured signs were right. The largest error was 87% (2.6 eV), for O on diamond, where the search found a rebuilt layer that the real surface needn't have. No binding energy was checked on a semiconductor. Against nine measured enthalpies of reactions among main-group gases, the bare electronic energies were off by a mean 2% (0.16 eV) in r²SCAN+rVV10, 8% in RPBE, 5% in rev-vdW-DF2 and 2% in HSE06. Against four of tungsten's fluorides, which also lack spin–orbit coupling, r²SCAN+rVV10 overbound by a mean 7% (0.9 eV). Removal energies haven't been checked against measurements, and aren't etch rates. They can jump by several eV between coverages, with how well the hole heals. Of about 1,600 whose remaining atoms another calculation also reached, a fifth were over 10% lower with the rest in its lowest known form. RPBE's removal energies can be far below the others'. In one test each on Si, TiN and HfO₂, relaxing the slabs in RPBE at its own volume raised them by 1, 5 and 19% (up to 0.65 eV), which closed under a fifth of that difference. A second search, twice as hard and from another seed, ended over 0.05 eV a cell above or below the first in 3 of 78 plain overlayers, and in 33 of 76 rebuilt layers. Those 33 differed by a median 3% of the mean reaction energy (0.04 eV), and four by over 10%. On the same structures and one k-point, VASP differed from our DFT code by a mean 0.7% in both 173 reaction energies (0.01 eV) and 100 removal energies (0.03 eV). Lower structures can still have been missed. A rebuilt layer's shift of levels depends on the structure that its search ended in, which all the methods share. In 76 such layers a second search moved it by a mean 22% (0.24 eV) in r²SCAN+rVV10, and by up to 2 eV, with a change of sign. It moved 78 plain overlayers' shifts by a mean 4%, and seven of those by 0.05 to 0.5 eV.", "lowest_structure_in_r²SCAN+rVV10": "Back bonds broken in the cell: 8. Added atoms that lie beneath a neighbour: 2. Atoms other than H, N, O, S and halogens that lie over 1.2 Å from the starting places that they best match: 6 Si (up to 2.3 Å; 2 lifted by over 1.5 Å, and at most 1.5). New bonds among the surface's own atoms: 2 Si–Si.", "reaction_energies_eV (negative is downhill)": [{"reaction": "1/2 F₂(g) → F(surface)", "mean_from_the_starting_surface": {"r²SCAN+rVV10": -4.52, "RPBE": -3.93, "rev-vdW-DF2": -4.24, "HSE06": -4.34}, "methods_on_its_sign": "they agree", "mean_from_16_to_20_in_the_cell": {"r²SCAN+rVV10": -4.38, "RPBE": -3.46, "rev-vdW-DF2": -4.05, "HSE06": -4.05}}, {"reaction": "F(g) → F(surface)", "mean_from_the_starting_surface": {"r²SCAN+rVV10": -5.38, "RPBE": -4.91, "rev-vdW-DF2": -5.42, "HSE06": -5.12}, "methods_on_its_sign": "they agree"}, {"reaction": "HF(g) → F(surface) + 1/2 H₂(g)", "mean_from_the_starting_surface": {"r²SCAN+rVV10": -1.7, "RPBE": -1.23, "rev-vdW-DF2": -1.53, "HSE06": -1.44}, "methods_on_its_sign": "they agree"}], "taking_off_an_atom": {"about": "The energy to take one atom of the surface into the gas, alone or with ligands from within 5 Å. PET-MAD-S ranked up to 12 unlike atoms that have enough within that reach, mostly with only their own and the nearest others, and DFT relaxed what the easiest of those left behind. That had no further search, so each value is an upper bound on its reaction's energy in this cell. A lone atom was taken from a modified site. Bonds and moves are net changes, since a like atom can drop into the hole. Only these products were tried.", "from_this_surface": [{"leaves_as": "SiF₃(g)", "its_unpaired_electrons_in_r²SCAN+rVV10": 1, "energy_eV": {"r²SCAN+rVV10": 2.95, "RPBE": 1.34, "rev-vdW-DF2": 2.66, "HSE06": 2.26}, "methods_on_the_sign": "they agree", "bonds_cut": {"Si–Si": 1}, "its_ligands": "It had 3 of its 3 ligands already.", "atoms_tried": 10, "largest_move_of_the_rest_Å": 1.03}, {"leaves_as": "SiF₂(g)", "its_unpaired_electrons_in_r²SCAN+rVV10": 0, "energy_eV": {"r²SCAN+rVV10": 2.16, "RPBE": 0.47, "rev-vdW-DF2": 1.55, "HSE06": 1.4}, "methods_on_the_sign": "they agree", "bonds_cut": {"Si–Si": 1, "Si–F": 1}, "net_bonds_gained_by_the_rest": {"Si–F": 1}, "its_ligands": "It had 2 of its 2 ligands already.", "atoms_tried": 8, "largest_move_of_the_rest_Å": 1.95}, {"leaves_as": "SiF₄(g)", "its_unpaired_electrons_in_r²SCAN+rVV10": 0, "energy_eV": {"r²SCAN+rVV10": 1.78, "RPBE": 0.07, "rev-vdW-DF2": 1.3, "HSE06": 1.0}, "methods_on_the_sign": "they agree", "bonds_cut": {"Si–Si": 1, "Si–F": 1}, "net_bonds_gained_by_the_rest": {"Si–Si": 1}, "its_ligands": "It had 3 of its 4 ligands, and took 1 from other atoms.", "atoms_tried": 8, "largest_move_of_the_rest_Å": 1.54}], "from_the_starting_surface": [{"leaves_as": "Si(g)", "its_unpaired_electrons_in_r²SCAN+rVV10": 2, "energy_eV": {"r²SCAN+rVV10": 6.2, "RPBE": 5.56, "rev-vdW-DF2": 5.83, "HSE06": 6.2}, "methods_on_the_sign": "they agree", "bonds_cut": {"Si–Si": 3}, "atoms_tried": 4, "largest_move_of_the_rest_Å": 0.83}]}, "the_modified_layer": {"about": "All in r²SCAN+rVV10, as means over each group. For the surface's own atoms, two numbers are the values before and after the modification. Bonds are judged by distance. A back bond joins two of the starting surface's atoms, other than H and terminal groups, and counts as broken once it's 25% longer or another atom has gone into it. ICOHP (more negative for a stronger covalent bond, and not a bond energy) and the bond order ICOBI come from our DFT code's own, still provisional projection, and compare only between bonds of the same elements. Bader's charges are left out where their basins are in doubt. Löwdin's depend on the projection, and show only trends.", "added_atoms": [{"atoms": "18 F, bonded to 1 Si", "height_over_those_Å": 0.77, "Bader_charge_e": -0.86, "Löwdin_charge_e": -0.45, "F–Si": {"length_Å": 1.583, "range_Å": [1.56, 1.61], "ICOHP_eV": -8.68, "ICOBI": 0.68}}, {"atoms": "2 F, bonded to 1 Si, with at least one of those over 0.6 Å above it", "height_over_those_Å": -0.68, "Bader_charge_e": -0.89, "Löwdin_charge_e": -0.48, "F–Si": {"length_Å": 1.609, "ICOHP_eV": -8.19, "ICOBI": 0.61}}], "lowest_and_highest_added_atom_over_the_starting_top_Å": [-0.42, 1.48], "mean_distance_to_the_nearest_like_added_atom_Å": {"F": 2.51}, "the_surface's_atoms": [{"atoms": "4 Si, bonded to 2 F of the added atoms", "rise_Å": 0.09, "Bader_charge_e": [-0.01, 1.54], "change_of_Löwdin_charge_e": 1.19, "back_bonds_an_atom": {"before": 3.0, "kept": 2.0, "broken": 1.0}, "kept_back_bonds": {"to": "Si", "length_Å": [2.358, 2.327], "ICOHP_eV": [-5.46, -5.94], "ICOBI": [0.93, 0.875]}}, {"atoms": "2 Si, bonded to 3 F of the added atoms", "rise_Å": 0.26, "Bader_charge_e": [0.32, 2.16], "change_of_Löwdin_charge_e": 1.79, "back_bonds_an_atom": {"before": 3.0, "kept": 1.0, "broken": 2.0}, "kept_back_bonds": {"to": "Si", "length_Å": [2.385, 2.312], "ICOHP_eV": [-5.22, -6.25], "ICOBI": [0.904, 0.878]}}, {"atoms": "2 lifted Si, bonded to 3 F of the added atoms", "rise_Å": 1.54, "Bader_charge_e": [-0.35, 2.46], "change_of_Löwdin_charge_e": 1.46, "back_bonds_an_atom": {"before": 3.0, "kept": 1.0, "broken": 2.0}, "kept_back_bonds": {"to": "Si", "length_Å": [2.332, 2.367], "ICOHP_eV": [-5.71, -5.92], "ICOBI": [0.956, 0.853]}}], "broken_back_bonds_in_the_cell": 8}, "levels_eV": {"about": "The edges are the highest filled and lowest empty levels on the mesh, from the vacuum over the top face. The whole slab's are often states of its untreated back. They are a thin slab's, which may be surface states, and aren't the bulk's ionisation energy or electron affinity.", "edges": {"r²SCAN+rVV10": {"before": {"whole_slab": [-5.34, -4.99]}, "after": {"whole_slab": [-6.84, -5.27]}}, "HSE06": {"before": {"whole_slab": [-5.5, -4.79]}, "after": {"whole_slab": [-7.25, -5.22]}}}, "rise_of_the_vacuum_level_over_the_held_atoms'_potential": {"r²SCAN+rVV10": 1.23, "RPBE": 1.21, "rev-vdW-DF2": 1.29, "HSE06": 1.4}}, "other_structures": {"others_that_r²SCAN+rVV10_relaxed_to_within_0.01_to_0.2_eV_a_cell": 0}, "structure": {"about": "Relaxed in r²SCAN+rVV10, in Cartesian Å, and without its 48 deepest atoms.", "cell": [[10.872, 0.0, 0.0], [0.0, 10.872, 0.0], [0.0, 0.0, 29.0]], "added": ["F 8.36 10.73 12.70", "F 2.92 5.30 12.70", "F 3.52 7.76 12.69", "F 8.94 2.32 12.69", "F 5.93 9.46 12.68", "F 0.49 4.02 12.68", "F 10.75 0.54 12.54", "F 5.31 5.97 12.53", "F 8.15 5.41 12.40", "F 2.71 10.85 12.40", "F 5.02 3.30 12.33", "F 10.46 8.75 12.33", "F 7.99 8.13 12.10", "F 2.56 2.70 12.10", "F 1.11 6.88 11.58", "F 6.55 1.44 11.58", "F 9.59 4.06 10.81", "F 4.16 9.49 10.80", "F 5.95 7.67 10.80", "F 0.52 2.24 10.80"], "others": ["Si 9.31 0.94 12.04", "Si 3.88 6.37 12.04", "Si 6.76 8.89 11.48", "Si 1.32 3.45 11.48", "Si 5.56 2.59 11.03", "Si 0.13 8.03 11.03", "Si 8.43 5.17 10.87", "Si 2.99 10.60 10.87", "Si 6.75 4.06 9.69", "Si 8.99 0.84 9.69", "Si 3.56 6.27 9.69", "Si 1.32 9.50 9.69", "Si 9.48 6.88 9.69", "Si 4.05 1.44 9.69", "Si 7.27 10.05 9.55", "Si 1.83 4.62 9.55", "Si 8.12 2.65 8.39", "Si 5.35 5.42 8.39", "Si 2.68 8.08 8.39", "Si 10.79 10.85 8.39", "Si 5.45 0.08 8.35", "Si 0.02 5.51 8.35", "Si 8.15 8.24 8.32", "Si 2.72 2.81 8.32"]}, "second_search": {"method": "A random sample of series was searched again, twice as hard and from another seed, with the same DFT. The rest of this record is the first search's.", "lowest_structure_in_r²SCAN+rVV10": "Back bonds broken in the cell: 8. Added atoms that lie beneath a neighbour: 2. Atoms other than H, N, O, S and halogens that lie over 1.2 Å from the starting places that they best match: 4 Si (up to 2.3 Å). New bonds among the surface's own atoms: 2 Si–Si.", "mean_energy_of 1/2 F₂(g) → F(surface), eV": {"r²SCAN+rVV10": -4.52, "RPBE": -3.93, "rev-vdW-DF2": -4.24}, "rise_of_the_vacuum_level_eV": {"r²SCAN+rVV10": 1.24, "RPBE": 1.21, "rev-vdW-DF2": 1.29}}, "run_times": ["r²SCAN+rVV10 relaxation of the starting surface in our DFT code, with other functionals' single points (72 atoms): 426 s on 16 vCPUs (AMD EPYC).", "r²SCAN+rVV10 relaxations of a gas in our DFT code, with other functionals' single points, 8 runs (1 to 5 atoms): 29 to 1,851 s each on 8 vCPUs (AMD EPYC).", "r²SCAN+rVV10 relaxations with the treatment undone, in our DFT code (72 atoms): 396 s on 16 vCPUs (AMD EPYC).", "r²SCAN+rVV10 relaxations of the surfaces that products leave behind, in our DFT code, with other functionals' single points, 2 runs (71 to 88 atoms): 1,084 to 1,936 s each on 16 vCPUs (AMD EPYC).", "HSE06 single points in our DFT code, from r²SCAN+rVV10's states, 2 runs (71 to 89 atoms): 52 to 195 s each on one H200.", "basin hopping on the learned potentials PET-MAD-XS and PET-MAD-S (1.6), 5 runs (92 atoms): 1,547 to 4,160 s each on 16 vCPUs (AMD EPYC, Intel Xeon).", "random changes to structures, with no calculation, 3 runs: 6 to 7 s each on 4 vCPUs (AMD EPYC).", "relaxations with a learned potential, and not DFT, 5 runs (92 atoms): 1 to 37 s each on one shared H100.", "r²SCAN+rVV10 relaxations of a coverage's candidates in our DFT code, with other functionals' single points, 2 runs (92 atoms): 1,174 to 1,283 s each on 16 vCPUs (AMD EPYC).", "a look for atoms to remove, on the learned potential PET-MAD-S (1.6): 57 s on 16 vCPUs (AMD EPYC)."]}